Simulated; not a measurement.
{"property": "binding of a point defect to a dislocation", "host": "GaSb", "host_structure": "zinc-blende", "dislocation": "30° Shockley partial", "burgers_vector": "1/6⟨112⟩, 2.50 Å long", "line": "⟨110⟩", "glide_plane": "{111}", "core": "Ga core", "form": "glide set, with its core atoms paired along the line", "defect": "Ga vacancy", "series": ["Substitutes for Ga, and its vacancy, at the 30° Shockley partial (Ga core) in GaSb, by defect", "Ga vacancy at the dislocations of GaSb, by dislocation"], "definition": "The defect's energy in the perfect crystal less that at its best place found at the core, each over the same cell without it, so that a positive value means attraction. The defect is defined by the atoms added and removed, and may take any shape. The main value has the Fermi level at the middle of each method's own gap, and on each side the charge that HSE06 makes stable there, among those found. The cores' own bands keep their filling.", "cell": "A periodic cell of 576 atoms, 17.3 Å long along the line, has two straight dislocations of opposite sign, joined by a ribbon of intrinsic stacking fault. Each lies 21 Å from the nearest other, and the cell was strained to cancel its mean stress, except along the line. The two cores are chemically unlike, and can carry opposite charges, which shifts each one's electrostatic potential. One dislocation takes the defect.", "method": "Plane-wave PAW DFT in our DFT code, at 0 K, with no vibrations or spin–orbit coupling. Every run has a cutoff of 330 eV (the middle of its fade, and below the program's default for many elements), with our DFT code's larger frozen core for Sb, and Gaussian smearing of 0.01 eV. r²SCAN relaxed the structures, at its own lattice. The values in HSE06 and a dielectric-dependent r²SCAN hybrid (6.4% exact exchange, which is 1/ε∞ in r²SCAN) are single points on those. Each supercell's energy follows our DFT code's search for lower electronic states, magnetic ones included. The reference is a perfect supercell of 576 atoms with the same length along the line. Forces are under 0.02 eV/Å, at the k-point (¼, ¼, ¼). Charged cells have Kumagai and Oba's correction, with r²SCAN's static permittivity (a mean of 16.8), and the two cells are aligned by the potential at the atoms farthest from the cores. A charge counts only where our own test finds its carriers bound to the defect, and not spread through the cell or along a core. A carrier that only a hybrid's own relaxation would trap is missed.", "search": "At the core the learned potential PET-MAD made 62 relaxations, from unlike sites and from random leaps. At each charge of the main search another learned potential relaxed 42 starts. In 148 more in all, a neighbour had filled the vacancy. DFT relaxed 26 structures: the lowest of those and some sites picked for their strain or bonding, and at other charges its own lowest, and some for their likeness to the crystal's best. The perfect crystal was searched likewise, with 7 in DFT.", "known_errors": "This kind of calculation missed its small check against measurements. In Si, r²SCAN binds neutral O 44% and neutral B 90% more strongly than measured, and neutral Au 53% more weakly, though measurements average over sites. A weaker check of sites, mostly against images of nitride alloys, passed with 9 of 10: in eight cases in GaN, AlN and diamond (four from one experiment) r²SCAN puts the solute on the observed side of the core, as its size alone would, and in GaN it picks the dislocation that gathers more Al, but not the one that gathers more Mg. Binding energies in other hosts, and the charge levels, are unchecked. In 15 repeats, a cell with 1.8 times the atoms changed r²SCAN's binding by 0.025 eV (3%) on average, and by up to 0.08 eV (20%) for a charged dopant in GaAs. In 5, a longer line changed it by 0.016 eV (1%) on average. In 29 random cases, two searches from different seeds, one twice as wide and neither with exchanges of atoms, gave main values within 0.05 eV in 25. For a vacancy and an interstitial in SiC they differed by 0.6 and 0.7 eV (19 and 66%). In 6 cases the energy at some charge differed by over 0.1 eV, so the other charges and the levels are less sure. On 67 bindings in 14 semiconductors, r²SCAN in VASP differed by 0.024 eV (2%) on average, and at most by 0.18 eV (43%), for Cu in InP. That leaves out five in which VASP ended in another spin state, and those in which it gave no value. In 58 tests of r²SCAN, PBEsol and RPBE on small cells, these settings gave forces within 0.5% of those at 600 eV with the default cores.", "doubts": ["A charged defect's binding here includes the electrostatic potential of a charged line, which depends on the distance to the other core, and in a real crystal on its screening.", "Some of these results are doubtful; see the notes after them."], "charge": {"at_the_core": -1, "in_the_perfect_crystal": -3}, "binding_energy_eV": {"r²SCAN": 0.98, "HSE06": 1.1, "dielectric-dependent r²SCAN hybrid": 1.03}, "agreement": "All find attraction. They span 0.12 eV, or 12% of their mean size.", "by_charge": {"+3": {"r²SCAN at the core": "1 Sb at 2.39 Å from the defect's middle, 0.0 μB, but not stable while the clean core is neutral, so the core itself may hold these carriers", "r²SCAN in the perfect crystal": "not calculated"}, "+2": {"r²SCAN at the core": "1 Sb + 2 Ga at 2.38–2.77 Å from the defect's middle, 1.0 μB, but not stable while the clean core is neutral, so the core itself may hold these carriers", "r²SCAN in the perfect crystal": "not calculated"}, "+1": {"r²SCAN at the core": "3 Sb at 2.05–2.58 Å from the defect's middle, 0.0 μB, but not stable while the clean core is neutral, so the core itself may hold these carriers", "r²SCAN in the perfect crystal": "2 Ga + 1 Sb at 2.09–2.32 Å from the defect's middle, 0.0 μB, and metastable, as freeing carriers to a band gains 0.60 eV"}, "0": {"r²SCAN at the core": "3 Sb at 2.04–2.58 Å from the defect's middle, 1.0 μB", "r²SCAN in the perfect crystal": "4 Sb at 2.33–2.36 Å from the defect's middle, 1.0 μB", "binding_eV": {"r²SCAN": 1.07, "HSE06": 1.45}}, "−1": {"r²SCAN at the core": "3 Sb at 2.01–2.60 Å from the defect's middle, 0.0 μB", "r²SCAN in the perfect crystal": "4 Sb at 2.32–2.35 Å from the defect's middle, 0.0 μB", "binding_eV": {"r²SCAN": 0.97, "HSE06": 1.29}}, "−2": {"r²SCAN at the core": "4 Sb at 2.31–2.48 Å from the defect's middle, 1.0 μB, and metastable, as freeing carriers to a band gains 0.49 eV", "r²SCAN in the perfect crystal": "4 Sb at 2.32–2.35 Å from the defect's middle, 1.0 μB"}, "−3": {"r²SCAN at the core": "4 Sb at 2.29–2.47 Å from the defect's middle, 0.0 μB, and metastable, as freeing carriers to a band gains 0.60 eV", "r²SCAN in the perfect crystal": "4 Sb at 2.32 Å from the defect's middle, 0.0 μB"}}, "charge_levels": {"about": "Transitions between the charges that count, in eV above the perfect crystal's valence edge, so with no shallow, hydrogen-like ones. HSE06 has only the charges that r²SCAN makes stable in or near its gap, at the core or in the crystal. The core's are given only within the window in which the clean core stays neutral, as judged by the clean array's bands and by opening a bond to trap two carriers.", "r²SCAN": {"crystal's_gap": 0.42, "in_the_perfect_crystal": {"0/−1": 0.06, "−1/−2": 0.15, "−2/−3": 0.28}, "window": [0.09, 0.36], "at_the_core": {"0/−1": 0.16}, "binding_eV_with_the_Fermi_level_at_the_window's_ends": [1.04, 0.68]}, "HSE06": {"crystal's_gap": 0.78, "in_the_perfect_crystal": {"0/−1": 0.11, "−1/−2": 0.21, "−2/−3": 0.38}, "window": [0.1, 0.69], "at_the_core": {"0/−1": 0.26}, "binding_eV_with_the_Fermi_level_at_the_window's_ends": [1.45, 0.5]}}, "by_place": {"about": "r²SCAN's binding at each unlike place that it relaxed, with the charge −3 there and in the perfect crystal. It leaves out 2 where the defect didn't hold that charge or the other dislocation changed, which may be lower.", "columns": ["x from the core's middle (Å)", "y", "the clean site's volume (% over the crystal's)", "nearest atoms", "binding (eV)"], "rows": [[-11.2, 11.0, 0.1, "4 Sb at 2.30–2.33 Å from the defect's middle", 0.06, "between the dislocations"], [3.5, 0.4, 2.0, "4 Sb at 2.29–2.47 Å from the defect's middle", -0.04], [-3.4, 0.4, 0.8, "4 Sb at 2.30–2.44 Å from the defect's middle", -0.04], [-1.1, 3.9, -0.8, "4 Sb at 2.23–2.41 Å from the defect's middle", -0.17]]}, "structures_in_r²SCAN": {"about": "Of the main states. Atoms are given in Å from the middle of the defect, with z along the line, and at the core y normal to {111}. The crystal's nearest neighbours are 2.66 Å apart.", "clean_core": {"period_ang": 8.67, "in_8.67_ang_of_line": {"rings_of_3_4_5_or_7_atoms": {"5": 3}, "atoms_without_their_four_usual_neighbours": {"Ga bonded to 1 Ga and 3 Sb": 2}}, "shortest_and_longest_bonds_ang": {"Ga–Sb": [2.61, 2.76], "Ga–Ga": [2.51, 2.51]}, "least_and_greatest_bond_angle_deg": [87, 130]}, "at_the_core": {"ang_from_the_core's_middle": 0.6, "side": "the extra half-plane's (compressed)", "clean_site's_Voronoi_volume_percent_over_the_crystal's": -5.2, "clean_site's_neighbours": {"Ga": 1, "Sb": 3}, "electron's_potential_energy_at_the_clean_site_over_the_far_atoms'_eV": 0.5, "nearest_atoms": "3 Sb at 2.01–2.60 Å from the defect's middle", "ang_off_its_site": 0.01, "host_atoms_that_moved_over_0.3_bonds": 1, "moment_added_to_the_cell_muB": 0.0, "charge_correction_eV": 0.04, "atoms": ["Sb 1.75 -0.96 0.27", "Sb -0.02 2.17 0.98", "Sb -1.88 -0.97 1.51", "Ga 0.01 0.00 -3.30", "Ga -3.41 -0.25 -0.57", "Ga -1.22 3.36 -1.00", "Ga 3.46 -0.28 -1.60", "Sb -2.29 -1.13 -2.86", "Ga 3.15 -0.22 2.50", "Ga 1.90 -3.62 0.03", "Ga 2.30 3.36 0.76", "Sb -0.03 2.60 -3.31", "Sb -3.68 2.40 -0.95", "Ga -2.05 -3.61 1.74", "Sb 3.63 2.41 -1.41", "Sb -0.66 -4.58 -0.32", "Sb 2.25 -1.17 -3.91", "Ga -1.23 3.31 3.05"]}, "in_the_perfect_crystal": {"nearest_atoms": "4 Sb at 2.32 Å from the defect's middle", "ang_off_its_site": 0.0, "host_atoms_that_moved_over_0.3_bonds": 0, "moment_added_to_the_cell_muB": 0.0, "charge_correction_eV": 0.36, "atoms": ["Sb 1.09 -0.78 -1.89", "Sb 1.09 -0.78 1.89", "Sb -2.19 -0.78 0.00", "Sb 0.00 2.32 0.00", "Ga -3.69 -0.06 -2.05", "Ga -1.18 3.49 2.05", "Ga 3.62 -0.06 2.17", "Ga -3.69 -0.06 2.05", "Ga 2.36 3.50 0.00", "Ga -1.18 3.50 -2.05", "Ga 3.62 -0.06 -2.18", "Ga 0.08 -0.06 -4.22", "Ga 1.26 -3.39 -2.18", "Ga -2.51 -3.40 0.00", "Ga 0.08 -0.06 4.22", "Ga 1.26 -3.40 2.18"]}}, "notes_on_the_results": {"doubts": ["Our DFT code warned of gap_may_close in HSE06 and the dielectric-dependent r²SCAN hybrid."]}, "run_times": ["r²SCAN relaxation of the host alone in the dipole's cell, with a search for lower electronic states, in our DFT code (576 atoms): 65 s on one H100.", "a search of a defect's sites and shapes, with the learned potential PET-MAD, 2 runs (576 atoms): 194 to 201 s each on 16 vCPUs (AMD EPYC).", "r²SCAN relaxation of the defect in the dipole's cell, with a search for lower electronic states, in our DFT code, 26 runs (575 atoms): 63 to 146 s each on one H100.", "relaxations with a learned potential, and not DFT, 22 runs (575 atoms): 2 to 12 s each on one shared H100.", "HSE06 single point of the defect in the dipole's cell, with a search for lower electronic states, in our DFT code, 4 runs (575 atoms): 148 to 444 s each on one H100.", "HSE06 single point of the host alone in the dipole's cell, with a search for lower electronic states, in our DFT code (576 atoms): 136 s on one H100.", "r²SCAN relaxation of carriers that the clean core traps, in the dipole's cell, with a search for lower electronic states, in our DFT code, 2 runs (576 atoms): 66 to 72 s each on one H100.", "HSE06 single point of carriers that the clean core traps, in the dipole's cell, with a search for lower electronic states, in our DFT code (576 atoms): 133 s on one H100.", "dielectric-dependent r²SCAN hybrid single point of the defect in the dipole's cell, with a search for lower electronic states, in our DFT code (575 atoms): 176 s on one H100.", "dielectric-dependent r²SCAN hybrid single point of the host alone in the dipole's cell, with a search for lower electronic states, in our DFT code (576 atoms): 178 s on one H100.", "r²SCAN relaxation of the host alone in the perfect supercell, with a search for lower electronic states, in our DFT code (576 atoms): 57 s on one H100.", "r²SCAN relaxation of the defect in the perfect supercell, with a search for lower electronic states, in our DFT code, 7 runs (575 atoms): 61 to 160 s each on one H100.", "HSE06 single point of the defect in the perfect supercell, with a search for lower electronic states, in our DFT code, 4 runs (575 atoms): 146 to 816 s each on one H100.", "HSE06 single point of the host alone in the perfect supercell, with a search for lower electronic states, in our DFT code (576 atoms): 136 s on one H100.", "dielectric-dependent r²SCAN hybrid single point of the defect in the perfect supercell, with a search for lower electronic states, in our DFT code (575 atoms): 176 s on one H100.", "dielectric-dependent r²SCAN hybrid single point of the host alone in the perfect supercell, with a search for lower electronic states, in our DFT code (576 atoms): 161 s on one H100."]}